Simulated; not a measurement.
{"formula": "Sr7Ca", "space_group": "Fm-3m", "property": "Bader charges", "method": {"name": "r²SCAN, with Bader's analysis of the density", "program": "our DFT code", "known_error": "In our tests on over 100 crystals, our DFT code's and VASP's mean charges of an element differed by 0.01 e in the median, and by about 0.3 e at most, in perchlorates, where our DFT code's match a calculation with all the electrons."}, "notes": ["Sites are numbered by element in the order of the structure's list, and are given only where an element's atoms differ by 0.05 e or more.", "A Bader charge is not an oxidation state: in a salt it's usually smaller, and in an alloy it also counts how the atoms share the space.", "Our own script averages the atoms' charges, and gives any maximum of the density on a bond between two like atoms of a non-metal or metalloid to those atoms.", "Electrons between the atoms, as in an electride, count as an atom's unless the density has a maximum there."], "caution": "The crystal's structure or ground state is in some doubt; see the notes after the results.", "values": {"mean_charges_e": {"Sr": 0.18, "Ca": -1.13}, "charges_of_unlike_sites_e": {"Sr1": -0.22, "Sr2": 0.24}, "mean_basin_volumes_Å3": {"Sr": 51.8, "Ca": 77.8}, "electrons_outside_the_atoms_per_formula_unit": 0.1}, "structure": {"cell": {"a": 12.096}, "sites": [["Sr", "4a", 0, 0, 0], ["Sr", "24d", 0, 0.25, 0.25], ["Ca", "4b", 0.5, 0.5, 0.5]], "relaxed_in": "r²SCAN", "starting_structure": "a calculated one from the Alexandria database"}, "ground_state": {"method": "r²SCAN", "program": "our DFT code", "energy_above_hull_meV_per_atom": 14, "magnetic_order": "ferromagnetic"}, "notes_on_the_results": {"notes": ["The density has maxima away from the nuclei, whose 0.10 electrons per formula unit belong to no atom.", "The remaining notes are on the crystal's structure and ground state.", "DFT often gives a metal weak moments that the real one lacks, so this one's may not be real."]}, "run_times": {"this_property": ["Our DFT code, r²SCAN single point with Bader charges (8 atoms, 6×6×6 k-mesh, spin-polarised): 88 s on 4 vCPUs (AMD EPYC)."]}}